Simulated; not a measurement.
{"formula": "Nd2O2S", "space_group": "P-3m1", "property": "Seebeck coefficient against doping and temperature", "of": {"carriers": "electrons"}, "method": {"name": "Boltzmann equation at a constant relaxation time, on HSE06's bands without spin–orbit coupling, as our own script fitted them to its levels and r²SCAN's", "program": "Our DFT code and BoltzTraP2 26.3.1", "known_error": "In our only tests with gaps over 1 eV in r²SCAN, on three oxides and TiCoSb, whose gaps reach 2.2 eV, it fell short of all 14 measured coefficients, typically by a third. Those tests were with spin–orbit coupling."}, "notes": ["BoltzTraP2 interpolated the bands from 200 k-points that symmetry leaves distinct, and misses further points near the edges by about 1 meV.", "Each mass is that of one parabolic band with as many electrons and the same conductivity or Seebeck coefficient.", "The values without an axis are for grains of all orientations side by side.", "While one sign of carrier conducts, the coefficient depends on how the relaxation time changes with energy, and not on its length. The second set of values has scattering in proportion to the density of states, which in doped crystals missed measurements by more, nearly always falling short, and sometimes had the wrong sign.", "The highest power factor is sought among the dopings of 10¹⁷ to 10²¹ per cm³ that give the coefficient the carriers' own sign, and leave the Fermi level within 0.5 eV of the gap.", "Doping only moves the Fermi level in the static crystal's bands, which is crude at 10²¹ per cm³. Phonon drag and polarons are left out, and whether the crystal can be so doped or so heated isn't calculated.", "The remaining notes are on the crystal's structure and ground state.", "Nd is calculated as trivalent, with its 4f electrons held in the core, so their moment and levels are left out. Its PAW file is pslibrary's, regenerated with an added f projector that was set by agreement with VASP.", "The gap in r²SCAN is usually too narrow, but the 4f levels that are left out, above all Pr's and Tb's, can really lie inside a wide gap, and make the real one narrower still."], "caution": "Some of these results are doubtful; see the notes after them.", "values": {"net_doping_per_cm3": [1e+18, 1e+19, 1e+20, 1e+21], "seebeck_coefficient_microvolt_per_K": {"300 K": [-493, -297, -124, -32], "600 K": [-585, -388, -199, -68], "900 K": [-643, -445, -253, -102]}, "seebeck_coefficient_with_scattering_by_density_of_states_microvolt_per_K": {"300 K": [-440, -248, -86, -3], "600 K": [-530, -334, -149, -12], "900 K": [-581, -383, -191, -31]}, "seebeck_coefficient_by_axis_microvolt_per_K": {"a": {"300 K": [-492, -297, -123, -29], "600 K": [-583, -385, -196, -60], "900 K": [-637, -439, -246, -90]}, "c": {"300 K": [-495, -299, -126, -39], "600 K": [-591, -394, -206, -84], "900 K": [-656, -459, -268, -125]}}, "conductivity_over_relaxation_time_1e18_per_ohm_m_s": {"300 K": [0.044, 0.44, 4.2, 33], "600 K": [0.041, 0.41, 4.0, 32], "900 K": [0.038, 0.38, 3.7, 30]}, "conductivity_over_relaxation_time_by_axis_1e18_per_ohm_m_s": {"a": {"300 K": [0.048, 0.48, 4.6, 34], "600 K": [0.045, 0.44, 4.3, 32], "900 K": [0.04, 0.4, 3.9, 30]}, "c": {"300 K": [0.035, 0.35, 3.5, 31], "600 K": [0.034, 0.34, 3.4, 31], "900 K": [0.033, 0.33, 3.3, 30]}}, "fermi_level_above_the_conduction_band_bottom_eV": {"300 K": [-0.08, -0.02, 0.07, 0.31], "600 K": [-0.22, -0.1, 0.04, 0.3], "900 K": [-0.39, -0.21, -0.01, 0.27]}, "conductivity_mass_in_electron_masses": {"300 K": [0.64, 0.65, 0.67, 0.84], "600 K": [0.69, 0.69, 0.7, 0.88], "900 K": [0.74, 0.75, 0.76, 0.94]}, "seebeck_mass_in_electron_masses": {"300 K": [1.0, 1.0, 1.0, 1.1], "600 K": [1.0, 1.0, 1.0, 1.2], "900 K": [1.1, 1.1, 1.1, 1.2]}, "highest_power_factor_over_relaxation_time_1e10_W_per_m_K2_s": {"300 K": 6.5, "600 K": 17, "900 K": 32}, "doping_at_that_power_factor_per_cm3": {"300 K": 8e+19, "600 K": 2e+20, "900 K": 6e+20}, "seebeck_coefficient_at_that_power_factor_microvolt_per_K": {"300 K": -136, "600 K": -137, "900 K": -131}, "gap_of_these_bands_eV": 3.94}, "structure": {"cell": {"a": 3.971, "c": 6.836}, "sites": [["Nd", "2d", "1/3", "2/3", 0.2808], ["O", "2d", "1/3", "2/3", 0.629], ["S", "1a", 0, 0, 0]], "relaxed_in": "r²SCAN", "starting_structure": "a measured one from the Crystallography Open Database"}, "ground_state": {"method": "r²SCAN", "program": "our DFT code", "energy_above_hull_meV_per_atom": 0, "magnetic_order_without_4f_moments": "none"}, "notes_on_the_results": {"notes": ["The bands are r²SCAN's, corrected by a fit to HSE06's own levels at 60 k-points. Near the edges the fit misses a point that is left out of it by about 3 meV, on average.", "The bands have a gap of 3.94 eV, against a gap of 3.21 eV in r²SCAN. The 4f electrons of Nd are held in the core. That leaves out their moments, which would scatter the carriers, and their levels, which may lie in the gap and trap them.", "Within 0.3 eV of their bottom, the conduction bands have minima at K (2 valleys). Valleys with a barrier of under 15 meV between them count as one.", "These bands leave out spin–orbit coupling, which our DFT code can't give with the PAW files that we made to hold 4f in the core. It would change the coefficient wherever it splits or moves a band's edge. In VASP's r²SCAN, the bands have a gap of 3.16 eV with it, and a gap of 3.22 eV without."]}, "run_times": {"this_property": ["Our DFT code, r²SCAN single point with band energies, 5 runs (5 atoms, 144 k-points): from 8 s (bands at 12 k-points) to 13 s (bands at 102 k-points) on 4 vCPUs (Intel Xeon), summing to 51 s.", "Gaussian-process model of a hybrid's correction to the bands, 3 runs: 1 to 2 s each on 4 vCPUs (Intel Xeon), summing to 5 s.", "Our DFT code, HSE06 single point with band energies, 2 runs (5 atoms, 75 k-points, light settings): 77 s (bands at 20 k-points) and 94 s (bands at 28 k-points) on 16 vCPUs (AMD EPYC).", "BoltzTraP2, band interpolation and Boltzmann transport (5 atoms, 4 bands, 200 irreducible k-points): 5 s on 4 vCPUs (Intel Xeon).", "BoltzTraP2, band interpolation and search for valleys (5 atoms, 4 bands, 200 irreducible k-points): 3 s on 4 vCPUs (Intel Xeon).", "Together these used 50 vCPU-minutes."]}}